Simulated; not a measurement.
{"formula": "BaS", "space_group": "Fm-3m", "property": "the electronic and static permittivities, Born charges and optical vibrations at Γ", "method": {"name": "a repeat of the dielectric response, starting from the crystal as relaxed in r²SCAN+rVV10", "program": "VASP 6.6.1", "run_in": "r²SCAN+rVV10", "the_first_calculation_was_run_in": "r²SCAN+rVV10", "as_run": ["VASP calculated the response to a field from finite fields, and the vibrations at Γ from displacements in r²SCAN+rVV10, for the crystal as our DFT code relaxed it."], "by_quantity": ["birefringence: r²SCAN+rVV10, of the electrons alone, at long wavelengths; in size", "refractive index: r²SCAN+rVV10, of the electrons alone, at long wavelengths"], "the_first_calculation_in_general": "Perturbation theory gives the electronic permittivity and, except in most magnets, the Born charges. Where it can't take the ground state's functional, another stands in. Harmonic vibrations give the ions' part. Against measurements, r²SCAN's electronic permittivity was typically 5% off (HSE06's 2%), at worst 31% high or 66% low, and the top frequency 3%. Across 120 crystals, r²SCAN's static permittivity was typically 4% off below 20, and 21% above. Our DFT code gives the electrons' response and force constants. A repeat uses VASP. Our own scripts take slopes where runs give only forces or Berry phases, impose symmetry and sum rules, find the modes, and apply Gonze and Lee's formulas.", "caveats": ["VASP's response to a field is on a fixed k-mesh, and unlike our DFT code's has no test of its own error."]}, "notes": ["VASP calculated the response to a field from finite fields, and the vibrations at Γ from displacements in r²SCAN+rVV10, for the crystal as our DFT code relaxed it.", "VASP's response to a field is on a fixed k-mesh, and unlike our DFT code's has no test of its own error. We set its finite fields up to 2.5 times as strong as those from which VASP warns of tunnelling."], "values": {"electronic_permittivity": 4.41, "static_permittivity": 12.6, "refractive_index": 2.101, "birefringence": 0, "lowest_optical_vibration_at_Γ_in_cm⁻¹": 153, "highest_vibration_at_Γ_without_the_longitudinal_shift_in_cm⁻¹": 153, "highest_vibration_at_Γ_with_the_longitudinal_shift_in_cm⁻¹": 257}, "structure": {"cell": {"a": 6.392}, "sites": [["Ba", "4a", 0, 0, 0], ["S", "4b", 0.5, 0.5, 0.5]], "relaxed_in": "r²SCAN+rVV10", "starting_structure": "a measured one from the Crystallography Open Database"}, "notes_on_the_results": {"notes": ["Electronic permittivity ε∞, with the ions held: 4.41. Well below the gap and above the vibrations, the mean gives a refractive index of 2.101.", "Born charges in e, as means over directions: Ba +2.56, S −2.56.", "Static permittivity, with the ions free and the cell held: 12.6. The ions' part comes from the vibration at 153 cm⁻¹, whose kinetic energy is 81% S and 19% Ba.", "Optical vibrations at Γ, without the longitudinal shift, in cm⁻¹: 153* (×3). Those marked * are infrared-active. With the field that a long polar wave brings, the highest frequency in any direction is 257 cm⁻¹."]}, "run_times": {"this_calculation": ["VASP, r²SCAN+rVV10 finite-field permittivity and Born charges with their ground state (2 atoms, 5×5×5 k-mesh): 7.2 min on 16 vCPUs (AMD EPYC).", "VASP, r²SCAN+rVV10 forces in one displaced cell for Γ phonons, 2 runs (2 atoms, 6×6×6 k-mesh): 46 to 51 s each on 16 vCPUs (AMD EPYC).", "Together these used 2.3 vCPU-hours."]}}